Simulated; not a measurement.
{"material": "amorphous Zn₃₅In₂₆Si₂₆Hf₁₃ oxide", "nominal_atomic_percent": {"Hf": 5.16, "In": 10.32, "O": 60.32, "Si": 10.32, "Zn": 13.89}, "how_its_cells_were_made": "The learned potential PET-MAD-S 1.6 cooled 6 melts of about 97 atoms (starting temperature 3400 to 4300 K) at 76 to 94 K/ps, with its pressure corrected to DFT's, to 45% of their starting temperature, and then to 300 K in a few ps. VASP, in r²SCAN+rVV10 without spin, then relaxed each glass's atoms and volume at 0 K. Springs kept the hot anions from pairing. So fast a quench leaves more disorder than a real glass has, and the composition may really crystallise or unmix.", "cell": "Number 1 of 6. One cell's values scatter about the glass's.", "atoms_in_the_cell": {"Hf": 5, "In": 10, "O": 59, "Si": 10, "Zn": 14}, "structure": {"method": "A learned potential's quench, last relaxed in r²SCAN+rVV10 by our DFT code.", "cubic_cell_side_angstrom": 10.611, "positions_angstrom": {"Hf": [[4.1, 8.42, 3.34], [9.21, 0.95, 1.97], [5.13, 6.77, 6.29], [4.08, 9.11, 9.06], [6.81, 1.23, 9.99]], "In": [[10.14, 5.23, 10.0], [7.65, 1.55, 5.6], [2.56, 5.17, 3.82], [1.48, 0.63, 9.99], [0.58, 0.27, 7.02], [9.16, 7.04, 2.06], [9.85, 9.59, 4.6], [1.09, 7.62, 8.84], [5.79, 5.6, 3.01], [5.7, 1.08, 3.01]], "O": [[5.3, 1.41, 0.94], [5.74, 10.33, 9.35], [9.51, 0.67, 5.82], [1.53, 3.21, 3.15], [0.77, 1.75, 8.38], [6.94, 6.24, 6.79], [0.08, 0.27, 3.13], [0.31, 7.11, 0.82], [3.84, 4.72, 9.95], [3.28, 10.3, 0.14], [10.24, 7.61, 3.8], [9.21, 3.84, 8.78], [3.93, 5.71, 7.48], [2.68, 7.6, 10.44], [6.05, 2.66, 8.8], [10.42, 1.28, 0.43], [7.18, 5.73, 9.48], [2.96, 3.27, 7.82], [3.39, 0.95, 2.62], [0.53, 9.05, 6.16], [8.3, 8.45, 5.69], [6.95, 3.93, 2.7], [2.68, 8.28, 7.79], [5.36, 9.72, 2.48], [1.55, 5.37, 8.85], [5.69, 4.77, 5.12], [0.34, 9.62, 9.19], [3.38, 9.4, 4.92], [0.58, 4.09, 0.85], [9.46, 3.04, 2.57], [7.99, 3.44, 6.4], [10.59, 5.23, 3.33], [3.29, 3.69, 5.37], [8.35, 0.75, 8.78], [5.38, 2.11, 4.76], [2.32, 8.25, 2.41], [5.12, 8.52, 7.28], [7.95, 2.52, 0.67], [6.27, 0.27, 6.36], [2.47, 5.75, 1.74], [9.87, 6.78, 8.66], [7.72, 1.12, 3.45], [5.03, 7.06, 1.88], [5.9, 8.09, 4.64], [7.68, 6.45, 3.76], [5.46, 7.71, 9.84], [2.82, 2.14, 0.24], [8.77, 5.13, 1.13], [3.99, 6.61, 4.45], [9.55, 5.79, 5.78], [4.28, 4.03, 3.09], [8.11, 8.88, 3.13], [7.73, 7.65, 0.62], [2.05, 1.43, 5.76], [0.86, 3.79, 6.13], [7.79, 8.39, 8.75], [1.49, 6.39, 5.18], [8.04, 10.44, 0.71], [3.52, 0.26, 7.99]], "Si": [[3.05, 4.84, 8.51], [7.47, 8.01, 4.37], [10.59, 6.27, 4.65], [4.73, 3.56, 4.61], [8.16, 3.75, 1.7], [3.71, 1.02, 1.03], [2.16, 2.95, 6.35], [1.9, 7.23, 1.24], [7.05, 7.28, 9.77], [0.27, 3.88, 2.43]], "Zn": [[1.77, 1.25, 3.71], [6.83, 9.1, 1.51], [2.2, 8.16, 5.88], [8.66, 7.16, 7.21], [6.83, 9.64, 7.64], [4.42, 10.31, 6.24], [4.39, 6.37, 0.18], [4.39, 1.89, 8.33], [7.21, 4.21, 8.3], [9.84, 3.96, 6.94], [2.55, 4.01, 0.66], [9.07, 9.7, 9.65], [9.68, 2.07, 9.33], [7.69, 5.04, 5.35]]}}, "density": {"method": "The volume that VASP's r²SCAN+rVV10 gave after the learned potential's quench.", "known_error": "It was 4% from the measured density (root mean square) in 45 oxide glasses and dense films.", "g_per_cm3": 5.81}, "thermal_conductivity": {"method": "Calculated by the harmonic theory of Allen and Feldman, in r²SCAN+rVV10 without spin, by our plane-wave PAW DFT code. That relaxed the cell's atoms again at its volume, to 0.003 eV/Å, and found its force constants by perturbation theory, at 500 eV and Γ. They were interpolated to 4×4×4 wavevectors, with the long-ranged forces of the Born charges. A mode's diffusivity sums its couplings to the others by the heat flux, and we gave that sum's delta function a Gaussian's standard deviation of 1.1 meV, which is four spacings of the lower half of the modes. The modes have Bose–Einstein statistics, and the structure is frozen at every temperature. Anharmonicity, the long free paths of sound waves, any electrons' heat and a film's interfaces are left out.", "known_error": "It usually reads low, and it failed its check on films. For about 55 bulk oxide glasses at room temperature, it gave a median 0.8 of the measured value, and 0.65 to 1.1 for eight in ten. About a quarter of those were measured as diffusivities, which we multiplied by our own heat capacities. For 19 oxide and nitride films the median was 0.8 too, but that range was 0.5 to 1.6, and it predicted the changes between one laboratory's films no better than assuming none. In–Zn and In–Ga–Zn oxides read 0.45 to 0.75, and no oxide of Hf or Zr could be checked. Other temperatures are nearly unchecked, and the cold values can be much lower still, as Si₃N₄'s was at 100 K.", "at_300_k_w_per_m_k": 0.689, "along_x_y_and_z_at_300_k_w_per_m_k": [0.735, 0.661, 0.671], "by_temperature_w_per_m_k": {"100 K": 0.395, "150 K": 0.513, "200 K": 0.593, "250 K": 0.649, "300 K": 0.689, "400 K": 0.74, "500 K": 0.769, "600 K": 0.786}}, "dielectric_response": {"method": "Perturbation theory in r²SCAN+rVV10 by our DFT code, on a shifted 2×2×2 mesh, with the ions' part from the harmonic modes at Γ. One soft mode can dominate that part in a cell.", "known_error": "These weren't themselves checked against measurements. In 356 oxide cells both constants were a median 2% above those of a method in VASP, whose static constant erred by about 25% against measured oxides. That one was 1.6 to 1.8 times too high for five of nine films with much La or Zr, and only 0.4 to 0.6 of the four highest measured constants, those of Nb₂O₅, SrTa₂O₆, LaLuO₃ and a bismuth borate.", "electronic_dielectric_constant": 3.66, "static_dielectric_constant": 13.5, "mean_born_charges_e": {"Hf": 4.8, "In": 3.23, "O": -2.03, "Si": 3.32, "Zn": 2.18}}, "run_times": ["r²SCAN+rVV10 relaxation, perturbation theory with a field and Allen–Feldman sums in our DFT code (98 atoms): 617 s on 16 vCPUs (AMD EPYC)."]}